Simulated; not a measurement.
{"formula": "Cu2AlBS4", "space_group": "I-4", "property": "doping limits", "method": {"name": "r²SCAN supercells of the charged native defects, at one k-point, corrected for their size, and set against HSE06's band edges", "program": "VASP 6.6.1, with our DFT code for the band edges and the permittivity, and pydefect 0.10.1 for the correction", "known_error": "Where two crystals' limits differed by 0.75 eV or more, the one with the lower value had reached the higher measured carrier density in 26 of 26 p-type pairs, mostly against three oxides, and 36 of 47 n-type ones, and in wide gaps the limits can be too hopeful by 0.7 eV or more."}, "notes": ["A limit is the Fermi level at which the first of these native defects costs nothing, and says nothing of whether a dopant dissolves or is shallow.", "The remaining notes are on the crystal's structure and ground state.", "r²SCAN puts Cu's and Ag's filled d levels too high, so such a compound's gap is typically 0.6 to 1.1 eV too narrow, and can close."], "values": {"host_band_gap_eV": 3.0, "p_type_limit_above_valence_band_eV": -0.24, "n_type_limit_below_conduction_band_eV": 1.6, "growth_for_these_limits": "the best for each doping"}, "structure": {"cell": {"a": 5.122, "c": 9.85}, "sites": [["Cu", "2a", 0, 0, 0], ["Cu", "2c", 0, 0.5, 0.25], ["Al", "2b", 0, 0, 0.5], ["B", "2d", 0, 0.5, 0.75], ["S", "8g", 0.2192, 0.2794, 0.6362]], "relaxed_in": "r²SCAN", "starting_structure": "a calculated one, made by putting other elements into a structure from the Materials Project or the Crystallography Open Database and relaxing it with the learned potential PET-OMat"}, "ground_state": {"method": "r²SCAN", "program": "our DFT code", "energy_above_hull_meV_per_atom": 12, "magnetic_order": "none"}, "notes_on_the_results": {"notes": ["The limits are from vacancies of Cu, Al, B and S; the vacancy of a whole BS₄ ion; interstitial Cu, Al, B and S; the antisites S on Cu, S on Al, S on B, Cu on S, Al on S, Al on Cu, B on S, B on Cu and Cu on Al. Net charges are in brackets, with any spin. With its electrons paired, each is taken at its usual charges, or, if it has none, at growing charges of both signs, up to one that is too great for it, and beyond 4 only as far as its ions' full charges lead. Unpaired electrons are tried where one of those states has a level for them. A listed state needn't be the defect's stable one anywhere in the gap, and at a high charge may include carriers that the host traps beside it. No molecular ion was calculated as an interstitial. The supercell has 48 atoms, and its images lie 9.5 Å apart. There, at one mean-value k-point, away from Γ, VASP relaxed 85 defect structures with PBEsol, and then, with r²SCAN, each defect's best at each charge that it held. A relaxation stops, often at its first step in the second functional, once it is predicted to gain under 4 meV more in the first or 8 meV in the second, and that gain is counted. One that runs out of steps may have up to 50 meV left. The size correction (after Kumagai and Oba) uses a static permittivity of 8.5.", "Aligned by the mean electrostatic potential, HSE06's valence-band top lies 0.76 eV below r²SCAN's, and its conduction-band bottom 0.08 eV above r²SCAN's, whose gap is 2.16 eV with the supercell's settings. HSE06 can make a gap this wide too narrow, and both limits too hopeful. In our tests the limits were up to 0.7 eV too hopeful in main-group oxides and nitrides, and the gaps fell shortest in salts, while those of titanates and a tantalate were about right. The chemical potentials are bounded by the crystal's competing phases, calculated in our DFT code with r²SCAN at 0 K. Any lower form of its own formula is ignored. These energies put the crystal 12 meV per atom above its competing phases of other formulas, which is within the functional's error, so it is taken as level with them, which narrows the chemical potentials' range or fixes them.", "p-type limit: −0.24 eV, counted from the valence-band top into the gap, and so inside the band. Only with the Fermi level there would Al on Cu (2+) cost nothing. In a gap this wide, the error in that edge leaves it open whether p-type doping is hindered. This is with chemical potentials, counted from the elements at 0 K, of −0.35 eV for Cu, −2.81 eV for Al, −0.71 eV for B and −0.36 eV for S, in equilibrium with solid CuAlS₂ from the Materials Project, solid CuBS₂ from the Materials Project, solid B₂S₃ from our own calculations and solid Cu₃BS₄ from Alexandria. The limit depends on how stable solid Cu₃BS₄ really is, for which only a predicted structure was used.", "In that growth, with the Fermi level at the valence-band top, the formation energies, in the order in which the donors would pin it, are 0.47 eV for Al on Cu (2+), 1.08 eV for B on Cu (2+), 1.55 eV for the S vacancy (2+), 2.76 eV for interstitial B (3+), 3.49 eV for interstitial Al (3+), 1.17 eV for interstitial Cu (+), 7.94 eV for the BS₄ vacancy (5+), 3.29 eV for interstitial B (2+, spin 1/2), 6.51 eV for Al on S (3+), 2.18 eV for S on Al (+, spin 1), 2.18 eV for S on Cu (+), 4.43 eV for interstitial Al (2+, spin 1/2), 2.49 eV for Cu on S (+), 2.55 eV for B on Cu (+, spin 1/2), 2.57 eV for Al on Cu (+, spin 1/2), 5.67 eV for Al on S (2+, spin 1/2), 3.03 eV for the S vacancy (+, spin 1/2), 3.06 eV for S on B (+), 3.61 eV for B on S (+) and 5.34 eV for Al on S (+). Where a defect costs more at a greater charge, by these energies it never takes that charge with the Fermi level in the gap. Al on Cu (2+) has 4 S at 2.27 Å, where Cu had 4 S at 2.27 Å.", "n-type limit: 1.60 eV, counted from the conduction-band bottom into the gap. With the Fermi level there, the Cu vacancy (−) and Cu on Al (−, spin 1/2) cost nothing. This is with chemical potentials, counted from the elements at 0 K, of −0.13 eV for Cu, −2.40 eV for Al, −0.30 eV for B and −0.68 eV for S, in equilibrium with solid CuAlS₂ from the Materials Project, solid CuBS₂ from the Materials Project and solid CuB₄S₂ from our own calculations. The limit depends on how stable solid CuB₄S₂ really is, for which only a predicted structure was used.", "In that growth, with the Fermi level at the conduction-band bottom, the formation energies, in the order in which the acceptors would pin it, are −1.60 eV for the Cu vacancy (−), −1.60 eV for Cu on Al (−, spin 1/2), −2.83 eV for Cu on Al (2−), −2.70 eV for the Al vacancy (3−), −1.76 eV for the Al vacancy (2−, spin 1/2), −2.15 eV for the B vacancy (3−), −1.23 eV for the B vacancy (2−, spin 1/2), 2.20 eV for B on S (3−), 2.33 eV for the S vacancy (3−, spin 1/2), 1.65 eV for B on S (2−, spin 1/2), 1.75 eV for the S vacancy (2−), 3.71 eV for Cu on S (4−, spin 1/2), 2.83 eV for Cu on S (3−), 2.02 eV for interstitial S (2−), 2.97 eV for Cu on S (2−, spin 1/2), 6.40 eV for Al on S (4−, spin 1/2), 5.33 eV for Al on S (3−), 1.99 eV for the S vacancy (−, spin 1/2), 2.10 eV for B on S (−), 5.30 eV for Al on S (2−, spin 1/2), 2.82 eV for Cu on S (−), 2.99 eV for interstitial S (−, spin 1/2) and 5.40 eV for Al on S (−). Where a defect costs more at a greater charge, by these energies it never takes that charge with the Fermi level in the gap. Around the Cu vacancy (−), its 4 nearest S (at first 2.32 Å away) move by under 0.05 Å on average.", "The BS₄ vacancy (4+), S on Cu (3+), S on Cu (2+), S on Al (3+), S on Al (2+), S on B (3+), S on B (2+), Cu on S (3+), Cu on S (2+), Al on S (5+), Al on S (4+), B on S (3+) and B on S (2+) are left out, since each doesn't hold that charge here, and takes electrons from the valence band or from distant atoms. Whether a defect holds a charge was tested only in PBEsol or r²SCAN, so a state that is left out might be held with the Fermi level between r²SCAN's band edge and HSE06's. The p-type limit lies beyond r²SCAN's own band edge, so such a state could pin the Fermi level sooner. A hole or an electron in a wide orbital that is made of a band's own states is taken to move with that band's edge from r²SCAN to HSE06. The formation energies above include that change, which is 1.52 eV for Al on S (3+) and 0.76 eV for Al on S (2+, spin 1/2)."]}, "run_times": {"this_property": ["Our DFT code, r²SCAN single point (8 atoms, 75 k-points): 6 s on 4 vCPUs (AMD EPYC).", "Our DFT code, HSE06 single point with band energies (8 atoms, 75 k-points, bands at 4 k-points): 32 s on 16 vCPUs (AMD EPYC).", "Our DFT code, r²SCAN single point with band energies (8 atoms, 128 k-points, bands at 4 k-points): 6 s on 4 vCPUs (AMD EPYC).", "Our DFT code, r²SCAN DFPT Γ-point phonons, permittivity and Born charges with their ground state (8 atoms, 128 k-points, further k-points of its own for the field's response): 17 s on 16 vCPUs (AMD EPYC).", "pydefect, finite-size charge corrections, 131 runs: 2 to 3 s each on 4 vCPUs (AMD EPYC), summing to 5.3 min.", "Its runs, timed or not, include those on the perfect crystal, and any on an element, but not those behind its hull of competing phases."]}}